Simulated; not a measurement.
{"formula": "V3B2", "space_group": "P4/mbm", "property": "lattice thermal conductivity", "of": {"temperature_K": 600}, "method": {"name": "the phonons' Boltzmann equation with three-phonon, four-phonon and isotope scattering but none by electrons, and wave-like tunnelling between branches, on forces from r²SCAN", "program": "The DFT code, phono3py 4.13 and FourPhonon 1.3, with our own scripts for the force constants", "known_error": "In our test on six metals, against the lattice's part in published calculations that have the electrons' scattering, three came within 15% and three were about 2 to 4 times too high, and four carbides and nitrides that we checked for their high values were 4 to 9 times too high."}, "notes": ["The conductivity is a mean over directions, for the perfect lattice as it is at 0 K, whether or not that survives to this temperature.", "The force constants were fitted to the forces in 82 randomly displaced supercells, without the long-range forces of Born charges, which need a gap.", "In r²SCAN the crystal has no gap, or one of under 0.1 eV. Heat that electrons carry, which is most of a good metal's, is left out, and so is their scattering of phonons. In our test, InAs, InSb and black phosphorus, whose calculated gaps are under 0.1 eV, came within 13% of their measured conductivities. Cu, TiC and θ-TaN came within 15% of the lattice's part in published calculations that have that scattering, but W was 4 times as high. Al was about 2 to 3.5 times as high as published even without it.", "The strongest bonds set the cubic forces' share, which says little of a loosely held atom.", "The carriers' medians are weighted by the heat that each mode carries, and that of the free path needn't be the product of the other two. These medians follow whichever modes still carry the heat, so more scattering can raise them.", "Branches are counted from the lowest at each wavevector.", "The phonons' mesh has 1,215 wavevectors, and a listed mode's share of the heat is that of all its equivalent wavevectors together. The modes nearest Γ also stand for the longer waves that the mesh misses, so their shares, and those of the lowest frequencies, depend on the mesh.", "The grains' walls are taken to scatter every phonon.", "The heat capacity and the diffusivity too are the vibrations' alone.", "The supercells' electrons are smeared by 0.2 eV, which weakens any anomaly that comes from the Fermi surface.", "Wavevectors q are in the reciprocal axes of the conventional cell."], "caution": "Some of these results are doubtful; see the notes after them.", "structure": {"cell": {"a": 5.701, "c": 3.007}, "sites": [["V", "2a", 0, 0, 0], ["V", "4h", 0.1783, 0.6783, 0.5], ["B", "4g", 0.3892, 0.8892, 0]], "relaxed_in": "r²SCAN", "starting_structure": "a measured one from the Crystallography Open Database"}, "values": {"conductivity_W_per_m_K": 51, "conductivity_by_axis_W_per_m_K": {"a": 49, "b": 49, "c": 55}, "isotopically_pure_conductivity_W_per_m_K": 51, "conductivity_in_100_nm_grains_W_per_m_K": 26, "lattice_thermal_diffusivity_mm2_per_s": 13, "isochoric_heat_capacity_MJ_per_m3_K": 3.86, "heat_carriers": {"median_free_path_nm": 120, "median_speed_km_per_s": 5.4, "median_lifetime_ps": 19, "percent_of_heat_capacity_that_carries_half_the_heat": 1.6}, "frequency_below_which_heat_is_carried_cm-1": {"50%": 159, "90%": 257}, "percent_of_heat_by_frequency_cm-1": {"0 to 100": 21, "100 to 150": 24, "150 to 200": 27, "200 to 250": 17, "250 to 300": 7, "over 300": 4}, "percent_of_heat_by_branch": {"1": 29, "2": 25, "3": 30, "4": 5, "5": 4, "6": 1, "7 to 30": 7}, "modes_that_carry_the_most_heat": [{"branch": 3, "at": "q = (1/9, 0, 1/15)", "equivalent_wavevectors": 8, "frequency_cm-1": 94, "speed_km_per_s": 9.3, "lifetime_ps": 38, "percent_of_heat": 2.9}, {"branch": 3, "at": "q = (1/9, 1/9, 0)", "equivalent_wavevectors": 4, "frequency_cm-1": 86, "speed_km_per_s": 9.1, "lifetime_ps": 55, "percent_of_heat": 1.9}, {"branch": 3, "at": "q = (1/9, 0, 0)", "equivalent_wavevectors": 4, "frequency_cm-1": 64, "speed_km_per_s": 9.7, "lifetime_ps": 43, "percent_of_heat": 1.9}, {"branch": 3, "at": "q = (1/9, 1/9, 1/15)", "equivalent_wavevectors": 8, "frequency_cm-1": 111, "speed_km_per_s": 9.1, "lifetime_ps": 28, "percent_of_heat": 1.8}, {"branch": 3, "at": "q = (2/9, 1/9, 1/15)", "equivalent_wavevectors": 16, "frequency_cm-1": 152, "speed_km_per_s": 8.5, "lifetime_ps": 18, "percent_of_heat": 1.7}, {"branch": 3, "at": "q = (2/9, 1/9, 0)", "equivalent_wavevectors": 8, "frequency_cm-1": 135, "speed_km_per_s": 8.6, "lifetime_ps": 30, "percent_of_heat": 1.4}, {"branch": 2, "at": "q = (2/9, 1/9, 1/15)", "equivalent_wavevectors": 16, "frequency_cm-1": 99, "speed_km_per_s": 5.9, "lifetime_ps": 30, "percent_of_heat": 1.4}, {"branch": 1, "at": "q = (2/9, 1/9, 1/15)", "equivalent_wavevectors": 16, "frequency_cm-1": 94, "speed_km_per_s": 5.6, "lifetime_ps": 27, "percent_of_heat": 1.1}], "heat_capacity_weighted_anharmonic_linewidth_percent_of_frequency": 0.71, "cubic_forces_at_classical_thermal_displacements_percent_of_harmonic": 14, "four_phonon_percent_of_heat_carrying_phonons_scattering": 3, "tunnelling_percent_of_conductivity": 0}, "ground_state": {"method": "r²SCAN", "program": "dft", "energy_above_hull_meV_per_atom": 0, "magnetic_order": "none"}, "notes_on_the_results": {"notes": ["Its phonons live so long that scattering by electrons, which is left out, may well dominate. So the conductivity may be several times too high, and fall too fast with temperature.", "The conductivity would be 3% higher without four-phonon scattering, and 1% lower in the relaxation-time approximation.", "Our own correction for the longest sound waves, which phono3py's mesh samples poorly, gives 6% of the conductivity.", "A separate calculation of its harmonic spectrum, by frozen waves, found no imaginary mode at its own wavevectors."]}, "run_times": {"this_property": ["Drawing of randomly displaced supercells: 1 s on 4 vCPUs (AMD EPYC).", "r²SCAN single point, 86 runs: from 11 s (30 atoms, 48 k-points) to 84 s (50 atoms, 48 k-points) on 16 vCPUs, summing to 46 min.", "phono3py and FourPhonon, phonon Boltzmann transport with three-phonon scattering and randomly sampled four-phonon processes, after a fit of force constants to given forces (10 atoms, 1,215 three-phonon q-points): 3.1 min on 16 vCPUs (Intel Xeon).", "Together these used 13 vCPU-hours."]}}